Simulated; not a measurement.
{"formula": "WS2", "space_group": "P-6m2", "property": "point defect", "of": {"defect": "Nb on W's site", "site": ["W", "1a", 0, 0, 0]}, "method": {"name": "HSE06 supercell at one k-point, with the atoms held where r²SCAN+rVV10 left them after a search in PBEsol, and corrected for its size", "program": "VASP 6.6.1, with our DFT code for the band gap and the permittivities, and pydefect 0.10.1 for the correction"}, "notes": ["Where Nb has a partly filled d or f shell, its levels are less sure, since its structures and spins come from semilocal functionals, and a hybrid too can misplace such a shell.", "Each charge's spin was chosen at a k-point that splits degenerate levels, and in PBEsol unless another came close there, so a higher one may be the true one. Only the nearest neighbours are listed, so longer bonds may be left out.", "The remaining notes are on the crystal's structure and ground state.", "The gap in r²SCAN+rVV10 is typically 20 to 30% too narrow, by our tests."], "caution": "Some of these results are doubtful; see the notes after them.", "structure": {"cell": {"a": 3.169, "c": 19.319}, "sites": [["W", "1a", 0, 0, 0], ["W", "2h", "1/3", "2/3", 0.3233], ["S", "2g", 0, 0, 0.2424], ["S", "2g", 0, 0, 0.4042], ["S", "2h", "1/3", "2/3", 0.0809]], "relaxed_in": "r²SCAN+rVV10", "starting_structure": "a calculated one from the Alexandria database"}, "values": {"host_band_gap_eV": 1.68, "stable_charges": [0, -1], "further_charges_may_be_stable": true, "transition_levels": [{"charges": "0/-1", "above_valence_band_eV": null, "below_conduction_band_eV": null}]}, "ground_state": {"method": "r²SCAN+rVV10", "program": "our DFT code", "energy_above_hull_meV_per_atom": 8, "magnetic_order": "none"}, "notes_on_the_results": {"notes": ["Charges from +1 to −1 were calculated, in a supercell of 81 atoms whose images lie 9.5 Å apart. There, at one mean-value k-point, away from Γ, VASP relaxed ten defect structures with PBEsol, and then, with r²SCAN+rVV10, the best at each charge that the defect held. A relaxation stops, often at its first step in the second functional, once it is predicted to gain under 4 meV more in the first or 8 meV in the second, and that gain is counted. One that runs out of steps may have up to 50 meV left. The size correction (after Kumagai and Oba) uses a static permittivity of 4.8 to 12.9 by axis. Of two sites it is on the one that is lowest at a charge of +1, by 0.05 eV in PBEsol. Its other charges were started only there, and on another site its levels may differ.", "VASP then ran HSE06 on three of the defect's structures and on the perfect cell, with the atoms held. Those are the states that were stable in r²SCAN or might become so, with any other spin that lay lowest in PBEsol but that neither of the two could hold, and the hybrid hasn't tested any other charge. The valence-band top is the perfect cell's highest level, moved by r²SCAN's step from its k-point to the true top, and the gap of 1.7 eV is HSE06's by our DFT code. These values leave out spin–orbit coupling, which narrows the ground state's gap by 0.07 eV.", "A carrier is widely spread in the hybrid. In so small a cell its exchange with itself and the size correction then make its level too deep, so that isn't settled. In our tests such acceptors came out 0.15 to 0.35 eV deeper than measured.", "A charge of +1 isn't counted, since its last carriers are probably the band's own, which only so small a cell holds near the defect.", "As the Fermi level rises through the gap, the defect's charge seems to go from +1 to 0, then −1. (+1/0) isn't settled, and came out 0.10 eV above the valence-band top and 1.58 eV below the conduction-band bottom. (0/−1) isn't settled, and came out 0.22 eV above the valence-band top and 1.46 eV below the conduction-band bottom.", "Counting from the valence-band top, the study from r²SCAN+rVV10's energies, in the same gap, has (0/−1) shallow, about 0.12 eV from the valence-band top by a hydrogen-like model.", "At a charge of +1, it has 6 S at 2.44 Å, where W had 6 S at 2.41 Å. At a charge of 0, with one unpaired electron, it has 6 S at 2.45 Å, where W had 6 S at 2.41 Å. At a charge of −1, it has 6 S at 2.45 Å, where W had 6 S at 2.41 Å.", "At a charge of +1 a carrier has a wide orbital, which in so small a cell gains up to 0.09 eV too much by exchange with itself, so it may be bound that much less.", "The remaining notes are on the crystal's structure and ground state.", "The crystal lies 8 meV per atom above another structure of this formula, a measured one (COD 9012191) in space group P6_3/mmc."], "on_the_method": {"known_error": "Only two deep acceptors' levels were checked, which were 0.06 and 0.13 eV deeper than measured."}}, "run_times": {"this_property": ["Our DFT code, r²SCAN single point, 2 runs (9 atoms): 6 s (98 k-points) and 12 s (288 k-points) on 4 vCPUs (AMD EPYC).", "Our DFT code, r²SCAN single point with band energies, 3 runs (9 atoms, 98 k-points): from 6 s (bands at 8 k-points) to 14 s (bands at 67 k-points) on 4 vCPUs (AMD EPYC), summing to 29 s.", "Our DFT code, HSE06 single point with band energies (9 atoms, 162 k-points, bands at 2 k-points): 59 s on 16 vCPUs (Intel Xeon).", "Our DFT code, r²SCAN single point with band energies (9 atoms, 162 k-points, bands at 4 k-points): 9 s on 4 vCPUs (Intel Xeon).", "Our DFT code, r²SCAN DFPT Γ-point phonons, permittivity and Born charges with their ground state (9 atoms, 162 k-points, further k-points of its own for the field's response): 32 s on 16 vCPUs (Intel Xeon).", "pydefect, finite-size charge corrections, 12 runs: 2 to 3 s each on 4 vCPUs, summing to 30 s.", "Its runs, timed or not, include those on the perfect crystal, and the semilocal search for the defect's structures."]}}